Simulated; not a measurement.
{"formula": "Ba2Mg17", "space_group": "R-3m", "property": "electric field gradients and quadrupole couplings", "method": {"name": "r²SCAN", "program": "dft", "known_error": "In our tests on 74 crystals, 83 quadrupole couplings of various elements lay typically 10% from the measured ones, and within 25% four times in five, though small ones can be far off."}, "caution": "Some of these results are doubtful; see the notes after them.", "structure": {"cell": {"a": 10.623, "c": 15.527}, "sites": [["Ba", "6c", 0, 0, 0.3388], ["Mg", "6c", 0, 0, 0.0976], ["Mg", "9d", 0.5, 0, 0.5], ["Mg", "18f", 0.2916, 0, 0], ["Mg", "18h", 0.1661, 0.8339, 0.1798]], "relaxed_in": "r²SCAN", "starting_structure": "a calculated one from the Materials Project"}, "values": {"sites": null}, "ground_state": {"method": "r²SCAN", "program": "dft", "energy_above_hull_meV_per_atom": 0, "magnetic_order": "none"}, "notes_on_the_results": {"notes": ["The gradients are for atoms at rest. Vzz is the tensor's principal value of largest size, in 10²¹ V/m², and η its asymmetry. C_Q is the size of eQVzz/h, for ²⁵Mg, which has spin 5/2 and Q = +199 mb (Stone, IAEA, INDC(NDS)-0833, 2021). A site's number counts its element's sites in the structure's order. None is given as a value, since a gradient at Mg didn't settle.", "The gradient at Mg1 didn't settle, since its Vzz of about +0.07 changes by 0.05 on a coarser mesh of k-points.", "At Mg2, Vzz = −0.35 at 40° to its shortest bond (to Mg) and η = 0.03, so ²⁵Mg has C_Q = 1.70 MHz and its highest NQR line at 0.511 MHz.", "At Mg3, Vzz = +0.62 at right angles to c and η = 0.66, so ²⁵Mg has C_Q = 2.97 MHz and its highest NQR line at 0.832 MHz.", "At Mg4, Vzz = −0.55 at right angles to c and η = 0.72, so ²⁵Mg has C_Q = 2.66 MHz and its highest NQR line at 0.738 MHz.", "Vzz at other sites: Ba −0.60.", "At another element's site that isn't called unsure, a coarser mesh of k-points may change the gradient by up to a quarter, or by 0.04 × 10²¹ V/m² where it is small."]}, "run_times": {"this_property": ["r²SCAN single point with electric field gradients, 2 runs (19 atoms): 10 s (6×6×6 k-mesh) and 18 s (400 k-points) on 16 vCPUs (AMD EPYC)."]}}